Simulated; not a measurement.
{"what": "The passage of one Re atom through graphene with a trivacancy.", "series": ["Metals through graphene with a trivacancy (the metal changes)", "Re through openings in graphene (the opening changes)"], "method": "Plane-wave PAW DFT in our DFT code, with a smooth cutoff about 420 eV, Gaussian smearing of 0.05 eV, a dipole correction and a search for lower electronic states at each minimum and top. Structures, and every value that names no other method, are from r²SCAN+rVV10 on a shifted 2×2 k-mesh, at its own lattice constant. The values of HSE06+rVV10, rev-vdW-DF2, RPBE are single points at those structures, and not their own minima or saddles. HSE06's rVV10 has our DFT code's own fitted damping. RPBE has no dispersion. Each value under energies includes the change that r²SCAN+rVV10 gave on a shifted 4×4 k-mesh. The periodic cell is neutral, with one guest, and the sheet free-standing, with no substrate, metal film or field. Energies are static, with no zero-point or thermal terms, and with collinear spin and no spin–orbit coupling.", "search": "The learned potential PET-MAD-S 1.6 proposed the structures: it dropped the atom on up to ten spots of each face (or of one, where they're alike) and put it at 16 random places in the sheet, all within 2.9 Å of the defect's middle. The minima and tops given here were then relaxed in r²SCAN+rVV10, with every atom free and the cell fixed, the tops by a climbing elastic band. The atom was also dropped into the widest channel in r²SCAN+rVV10 itself. The path is the lowest over all those hops, which may be joined through copies by symmetry. Hops that looked far lower than the highest weren't climbed. No path was tried on which the atom stays behind in place of one of the sheet's, so a lower route may exist.", "lab_check": "The barriers are unchecked, as we found no measured one for a metal's passage through a known opening. Against related measurements, mostly on supported sheets or bulk crystals, r²SCAN+rVV10 missed two of our marks. Taking a top under the free atom's energy plus 0.3 eV as passable, it gave 4 of 5 reported outcomes (3 of them inferred with DFT's help), but not the only one that was blocked, Au at bilayer silica. For K on graphene it gave a binding 46% (0.46 eV) stronger, and a height just over 7% lower, than those on graphite, against marks of 25% and 7%. It met our marks on 6 bond lengths in graphene's holes (1.2% off on average; 4 are EXAFS fits of N-doped carbon powders) and on adatoms' sites and magnetism (5 of 6 right, but not Co's site).", "known_errors": "The search can miss a lower path or minimum. A second one, with other random starts and twice the effort, moved 5 of 58 random cases' barriers by over 0.1 eV: one down by 0.4 eV (53%), and four up by 8 to 14%. Another learned potential led DFT to a barrier over 0.1 eV lower in 2 of 27 (by 4 to 5%), and to such a deeper minimum in 1 of 28 (by 7% of its binding). Cells about twice as large moved 10 barriers by 0.05 eV on average (1.5% of their mean, but 45% of the smallest), and their binding energies by up to 7%, though the cases that depend most on the k-mesh weren't among them. In 4 cases VASP, on the same structures, differed by up to 0.02 eV in the barrier (at most 8%) and up to 0.13 eV in the binding energy (29% of that one).", "definitions": "A minimum counts if the guest has pulled none of the sheet's atoms from its place and lies within 3.7 Å of the defect's axis, or else only where no other was found. A landing is the lowest such one that an atom dropped from that side relaxed into, which can lie within the sheet, or at which the proposed paths stopped at over 0.5 Å from the middle on that side, if the way from there has the same top. A barrier is the path's top over that landing, so it leaves out the energy to get away again afterwards. The binding energy is the free atom's and the empty sheet's, less that of the deepest minimum that counts, which needn't lie on the path. A height is over the sheet's middle plane, as that lies about the atom. The solid metal is hcp Re.", "empty_sheet": {"cell": "C69", "unstrained_lattice_constant_A": 2.455, "faces_are_alike": true, "widest_straight_channel_radius_to_the_nuclei_A": 1.91, "buckling_A": 0.0, "cell_moment_muB": {"r²SCAN+rVV10": 1.0, "HSE06+rVV10": 1.0, "rev-vdW-DF2": 1.0, "RPBE": 1.0}, "about_the_moments": "On the finer k-mesh r²SCAN+rVV10 gives the cell 0.5 μB, so these moments, and the splitting of any levels, come partly from the coarser one.", "work_function_of_the_upper_face_eV": 4.8, "about": "This is the lowest form that was found from starts near the plain cut. One whose atoms have hopped to other sites could be lower.", "largest_move_as_the_opening_relaxed_A": 0.47}, "free_atom_moment_muB": {"r²SCAN+rVV10": 5.0, "HSE06+rVV10": 5.0, "rev-vdW-DF2": 5.0, "RPBE": 5.0}, "outcome": "In r²SCAN+rVV10 the opening holds the atom 9.3 eV more tightly than the perfect sheet does, so getting away costs more than passing.", "energies": {"barrier_from_above_eV": {"r²SCAN+rVV10": 0.25, "HSE06+rVV10": 0.12, "rev-vdW-DF2": 0.36, "RPBE": 0.38}, "binding_energy_eV": {"r²SCAN+rVV10": 9.45, "HSE06+rVV10": 9.32, "rev-vdW-DF2": 9.29, "RPBE": 8.07}, "top_over_the_free_atom_eV": {"r²SCAN+rVV10": -9.2, "HSE06+rVV10": -9.19, "rev-vdW-DF2": -8.93, "RPBE": -7.68}, "deepest_minimum_over_the_solid_metal_eV": {"r²SCAN+rVV10": -1.49}, "top_over_the_solid_metal_eV": {"r²SCAN+rVV10": -1.23}, "deepest_minimum_over_an_adatom_on_the_perfect_sheet_eV": {"r²SCAN+rVV10": -9.29, "HSE06+rVV10": -9.31, "rev-vdW-DF2": -9.24, "RPBE": -8.62}, "top_over_an_adatom_on_the_perfect_sheet_eV": {"r²SCAN+rVV10": -9.03, "HSE06+rVV10": -9.18, "rev-vdW-DF2": -8.88, "RPBE": -8.23}}, "agreement": {"barrier_from_above": "The 4 functionals span 0.26 eV (104% of r²SCAN+rVV10's value), and agree on the sign.", "binding_energy": "The 4 functionals span 1.38 eV (15% of r²SCAN+rVV10's value), and agree on the sign.", "top_over_the_free_atom": "The 4 functionals span 1.52 eV (17% of r²SCAN+rVV10's value), and agree on the sign."}, "landing_from_above": {"height_A": 0.28, "nearest_neighbours_A": {"C": [2.03, 2.05, 2.05, 2.38, 2.39, 2.46]}, "guest_hirshfeld_moment_muB": 1.31, "guest_bader_charge_e": 1.37, "sheet_bonds_opened": ["C–C from 1.81 to 2.52 Å", "C–C from 1.84 to 2.52 Å"], "largest_move_of_a_sheet_atom_A": 0.63, "cell_moment_muB": {"r²SCAN+rVV10": 1.0, "HSE06+rVV10": 1.0, "rev-vdW-DF2": 1.0, "RPBE": 1.0}, "work_function_of_the_upper_face_eV": 4.44}, "top_of_the_path": {"height_A": 0.03, "nearest_neighbours_A": {"C": [2.01, 2.04, 2.04, 2.35, 2.36]}, "guest_hirshfeld_moment_muB": 1.6, "guest_bader_charge_e": 1.49, "sheet_bonds_opened": ["C–C from 1.81 to 2.55 Å", "C–C from 1.84 to 2.55 Å"], "largest_move_of_a_sheet_atom_A": 0.68, "cell_moment_muB": {"r²SCAN+rVV10": 1.01, "HSE06+rVV10": 1.0, "rev-vdW-DF2": 1.0, "RPBE": 1.01}, "about_the_moments": "On the finer k-mesh r²SCAN+rVV10 gives the cell 1.73 μB, so these moments, and the splitting of any levels, come partly from the coarser one.", "work_function_of_the_upper_face_eV": 4.82, "energy_of_bending_the_sheet_alone_eV": 3.74}, "path": {"about": "From above to below, in r²SCAN+rVV10, without the finer mesh. Energies count from the landing from above, and the images' include the smearing's entropy.", "steps": [{"minimum_eV": 0.0, "height_A": 0.28, "nearest_neighbours_A": {"C": [2.03, 2.05, 2.05, 2.38, 2.39, 2.46]}}, {"hop": "climbed", "top_eV": 0.28, "images_height_A": [0.28, 0.28, 0.03, -0.26, -0.28], "images_eV": [0.0, 0.01, 0.28, 0.03, 0.0], "images_cell_moment_muB": [1.0, 1.0, 1.0, 1.0, 1.0]}, {"minimum_eV": 0.0, "height_A": -0.28, "nearest_neighbours_A": {"C": [2.03, 2.05, 2.05, 2.38, 2.39, 2.46]}}], "crosses_this_far_from_the_axis_A": 0.4}, "structures": {"about": "Cartesian positions in Å, from r²SCAN+rVV10, of the guest and of 24 of the sheet's atoms about its way.", "cell": [[14.728, 0.0, 0.0], [-7.364, 12.755, 0.0], [0.0, 0.0, 14.0]], "empty": ["C -1.23 2.19 0.00", "C 0.00 1.60 0.00", "C -1.24 3.63 0.00", "C 2.44 -4.03 0.00", "C 1.39 -1.63 0.00", "C 2.46 -2.60 0.00", "C 2.37 -0.11 0.00", "C 3.69 -0.62 0.00", "C 1.23 2.19 0.00", "C 2.40 1.37 0.00", "C 0.00 4.33 0.00", "C 1.24 3.63 0.00", "C 3.74 -2.02 0.00", "C 3.64 2.16 0.00", "C -3.69 -0.61 0.00", "C -2.44 -4.03 0.00", "C -3.74 -2.02 0.00", "C -2.46 -2.60 0.00", "C -2.38 -0.10 0.00", "C -3.65 2.17 0.00", "C -2.40 1.37 0.00", "C 0.00 -3.87 0.00", "C -1.38 -1.64 0.00", "C 0.00 -2.23 0.00"], "landing_from_above": ["Re 0.00 -0.41 0.24", "C -1.21 2.31 -0.03", "C 0.00 1.59 -0.07", "C -1.22 3.72 -0.02", "C 2.44 -4.12 -0.07", "C 1.15 -2.05 -0.19", "C 2.41 -2.68 -0.12", "C 2.31 0.16 0.13", "C 3.57 -0.54 0.06", "C 1.21 2.31 -0.03", "C 2.43 1.57 0.05", "C 0.00 4.43 -0.03", "C 1.22 3.72 -0.02", "C 3.63 -1.97 -0.02", "C 3.66 2.26 0.05", "C -3.57 -0.54 0.06", "C -2.44 -4.12 -0.06", "C -3.63 -1.97 -0.02", "C -2.41 -2.68 -0.11", "C -2.31 0.16 0.13", "C -3.66 2.26 0.04", "C -2.43 1.57 0.05", "C 0.00 -4.22 -0.02", "C -1.15 -2.05 -0.19", "C 0.00 -2.84 -0.17"], "top_of_the_path": ["Re 0.00 -0.39 0.05", "C -1.22 2.34 -0.06", "C 0.00 1.61 -0.06", "C -1.22 3.74 -0.06", "C 2.44 -4.13 0.05", "C 1.14 -2.09 0.11", "C 2.40 -2.71 0.07", "C 2.29 0.18 0.00", "C 3.55 -0.53 0.01", "C 1.22 2.34 -0.06", "C 2.43 1.59 -0.04", "C 0.00 4.45 -0.05", "C 1.22 3.74 -0.05", "C 3.61 -1.97 0.04", "C 3.66 2.28 -0.03", "C -3.55 -0.53 0.01", "C -2.44 -4.13 0.05", "C -3.61 -1.97 0.04", "C -2.40 -2.71 0.07", "C -2.28 0.18 -0.01", "C -3.66 2.28 -0.04", "C -2.42 1.59 -0.04", "C 0.00 -4.27 0.07", "C -1.14 -2.09 0.11", "C 0.00 -2.90 0.11"]}, "run_times": ["relaxation with r²SCAN+rVV10 in our DFT code (2 atoms): 4 s on 8 vCPUs (AMD EPYC).", "starting structures, relaxed by the learned potential PET-MAD-S 1.6 (69 atoms): 50 s on 4 vCPUs (AMD EPYC).", "r²SCAN+rVV10 relaxations in our DFT code, with searches for lower electronic states, 22 runs (69 to 70 atoms): 84 to 478 s each on 16 vCPUs (AMD EPYC, Intel Xeon).", "a search for resting places and paths, by the learned potential PET-MAD-S 1.6 (70 atoms): 107 s on 8 vCPUs (Intel Xeon).", "r²SCAN+rVV10 climbing elastic band in our DFT code, with a search for lower electronic states at its top (70 atoms): 1,402 s on 16 vCPUs (AMD EPYC).", "single points in our DFT code, with searches for lower electronic states, by r²SCAN+rVV10, rev-vdW-DF2, RPBE, 4 runs (1 to 70 atoms): 47 to 593 s each on 16 vCPUs (AMD EPYC, Intel Xeon).", "HSE06+rVV10 single point in our DFT code, started from r²SCAN+rVV10's, with searches for lower electronic states, 2 runs (70 atoms): 30 to 33 s each on one H100.", "single points in our DFT code, with searches for lower electronic states, by r²SCAN+rVV10 (69 atoms): 265 s on 16 vCPUs (AMD EPYC).", "HSE06+rVV10 single point in our DFT code, started from r²SCAN+rVV10's, with searches for lower electronic states, 2 runs (1 to 69 atoms): 14 to 26 s each on one H200.", "r²SCAN+rVV10 relaxation of the solid metal in our DFT code (2 atoms): 32 s on 8 vCPUs (AMD EPYC)."]}